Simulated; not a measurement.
{"formula": "Zr6FeTe2", "space_group": "P-62m", "property": "phonon-limited electrical resistivity", "method": {"name": "An attempt at harmonic phonons and their coupling to the electrons by linear response in r²SCAN, without spin–orbit coupling", "program": "dft", "known_error": "In our tests, several metals that have been made had an imaginary phonon in PBEsol, and of the 48 that didn't, three had one in r²SCAN."}, "notes": ["The run wasn't on the structure given, but on the one to which it relaxes again in r²SCAN without moments.", "The remaining notes are on the crystal's structure and ground state.", "r²SCAN can give a metal moments that are too large, or that the real one lacks, and can choose the wrong order."], "caution": "The crystal's structure or ground state is in some doubt; see the notes after the results.", "values": {"resistivity_300K_microohm_cm": null}, "structure": {"cell": {"a": 7.766, "c": 3.68}, "sites": [["Zr", "3f", 0.4074, 0, 0], ["Zr", "3g", 0.7603, 0, 0.5], ["Fe", "1a", 0, 0, 0], ["Te", "2d", "1/3", "2/3", 0.5]], "relaxed_in": "r²SCAN", "starting_structure": "a measured one from the Crystallography Open Database"}, "ground_state": {"method": "r²SCAN", "program": "dft", "energy_above_hull_meV_per_atom": 0, "magnetic_order": "ferromagnetic", "kind_of_order_is_decided_in_this_method": false}, "notes_on_the_results": {"notes": ["No value is given. The ground state has moments, which a run in PBEsol didn't keep, and this calculation is of the crystal without them.", "In r²SCAN it has an imaginary harmonic phonon, of 5.9i meV at q = (0.5, 0, 0.5) in the reciprocal axes of the cell that is given. The crystal may distort, or be held by its atoms' own motion, or the functional may be wrong. In that phonon, Fe has 69% of the atoms' mean square displacement and Zr 28%. That displacement is 70% along c and 30% in the plane of a and b. Of the mean square motion between Fe and its nearest neighbours (Zr), 17% is along the bonds and the rest across them.", "The remaining notes are on the crystal's structure and ground state.", "The magnetic order is undecided, since an order that lay near or below parallel spins in rougher runs has no final run on this structure.", "A distortion to a lower symmetry shifts atoms by up to 0.07 Å, which is averaged out in the structure that is given."]}, "run_times": {"this_property": ["r²SCAN single point, 2 runs (9 atoms): 7 s (54 k-points) and 21 s (686 k-points) on 4 vCPUs (AMD EPYC).", "r²SCAN relaxation (9 atoms, 250 k-points, 7 steps): 29 s on 4 vCPUs (AMD EPYC).", "r²SCAN DFPT electron–phonon coupling with its ground state, Boltzmann resistivity and Eliashberg equations, stopped early after an imaginary phonon (9 atoms, 128 k-points, 16-point q-mesh): 2.5 min on 60 vCPUs (Intel Xeon).", "Together these used 2.6 vCPU-hours."]}}